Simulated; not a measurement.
{"fragment": "CH2CCHCH", "formula": "C4H4", "face": "Ir(111)", "about": "Part of a network of reactions for the thermal atomic layer deposition of Ir on itself. The slab was cut from the crystal at rev-vdW-DF2's lattice (a = 3.859 Å), and is 11.1 Å thick, with its lowest 67% of atoms held. In rev-vdW-DF2's tests of this slab with Cl, CO and an adatom, a finer k-mesh than the energies' moved an energy of adsorption by up to 0.02 eV (1.0%), a wider cell (where the site was the same) by 0.05 eV (2.3%), and more held layers by 0.06 eV (2.9%), where the percentages are of those energies' mean size.", "method": "Plane-wave PAW DFT. rev-vdW-DF2 made the structures and vibrations, from starts that learned potentials proposed, and r²SCAN+rVV10, optB88-vdW and RPBE are single points on those structures. optB88-vdW is close kin to rev-vdW-DF2, so their agreement shows little, and RPBE has no dispersion, so it binds large fragments too weakly. A star marks what is adsorbed. Each fragment is alone in its cell on a clean face, where a film that grows is crowded and rough. Energies are electronic, with no zero-point energy unless they say so. The slab is Ir96, with its lowest 64 atoms held, in a cell of 1.03 nm² by 27.5 Å, with a dipole correction. Its k-mesh is 2×2 shifted for structures and 3×3 shifted for energies, which are extrapolated from a Gaussian smearing of 0.2 eV. Each energy had a search for lower electronic states. rev-vdW-DF2's also tested for a magnet, and the other methods have spin only where it found one. Free molecules and solids were relaxed in rev-vdW-DF2 too, in cells and meshes of their own, and each method has one cutoff for them and the slab. Atoms count as bonded within 1.22 times the sum of their covalent radii plus 0.1 Å, and hollows of different stacking aren't told apart. Wavenumbers are with the slab held still, so by the reduced mass the stretch of a bond to one of its atoms is too low, by up to about half where that atom is much the lighter.", "search": "The learned potential PET-MAD relaxed 112 starts, which were made by docking it at random sites. It then tried 64 changes to the lowest. Another learned potential relaxed 144 more starts. DFT relaxed 3 of the proposed structures.", "known_errors": ["Against 9 binding energies of H, O and small molecules on Ru, Rh and Ir, derived from measurements, the mean absolute error was 0.33 eV (29% of the mean size) in rev-vdW-DF2, 0.49 (43%) in r²SCAN+rVV10, 0.33 (29%) in optB88-vdW and 0.29 (25%) in RPBE. In rev-vdW-DF2, all of them were too strong. RPBE's error is mostly that of NH₃ and two alkanes, which it binds too weakly or not at all. In rev-vdW-DF2, 7 differences between them of over 0.2 eV (0.61 on average) were 25% off, and 100% had the right sign. So rev-vdW-DF2 missed our pass mark (0.2 eV and 25%, with differences under 50% off and 85% right in sign). Trends between faces are barely tested. No measured case had a halogen, a precursor or a large ligand, or was on Mo or a compound.", "A random 75 early fragments were searched again, about three times as hard and from another seed. In rev-vdW-DF2 that found a state over 0.1 eV lower (3% of a mean formation energy) in 6 of them, by at most 0.8 eV. The larger ones among them had had about 50 to 65 starts on PET-MAD, where later ones have 112."], "first_starts_that_became_something_else_on_PET-MAD": {"CH2CCCH* + H*": 2}, "formation_energy_eV": {"reaction": "4 CH4(g) → CH2CCHCH* + 6 H2(g)", "rev-vdW-DF2": 3.07, "r²SCAN+rVV10": 3.25, "optB88-vdW": 3.22, "RPBE": 4.65, "range": "1.58 eV, 45% of their mean size (0.18 eV without RPBE)", "signs": "agree"}, "in_rev-vdW-DF2": {"bonded": "C to 2 Ir; C to 1 Ir (×2); C to 3 Ir", "bonds_to_the_slab_Å": {"C1–Ir(s)": [2.0, 2.33], "C3–Ir(s)": [2.2], "C5–Ir(s)": [2.03, 2.44, 2.48], "C6–Ir(s)": [2.15]}, "own_bonds_Å": {"C1–H2": 1.1, "C1–C3": 1.44, "C3–H4": 1.1, "C3–C5": 1.44, "C5–C6": 1.46, "C6–H7": 1.1, "C6–H8": 1.09}, "bader_charge_e": -0.41, "bader_charges_e": {"C1": -0.24, "H2": 0.06, "C3": -0.08, "H4": 0.05, "C5": -0.18, "C6": -0.1, "H7": 0.03, "H8": 0.05}, "work_function_eV": {"clean": 5.75, "with_it": 4.98}, "d_band_centre_of_the_bonded_atoms_when_clean_eV": -2.13, "largest_move_of_a_slab_atom_Å": 0.13, "wavenumbers_cm-1": "144 217 230 341 411 461 512 551 603 736 759 892 928 965 1052 1131 1190 1215 1356 1408 2925 2965 3014 3040", "poses_and_their_eV_above_it_on_the_structures_mesh": [["C to 2 Ir; C to 1 Ir (×2); C to 3 Ir", 0.0], ["C to 2 Ir; C to 1 Ir (×2); C to 3 Ir", 0.03], ["C to 2 Ir (×2); C to 1 Ir (×2)", 0.56]], "structure_Å": "C1 0.00 0.00 1.68; H2 0.88 0.31 2.27; C3 -1.25 0.51 2.16; H4 -1.24 1.23 3.00; C5 -2.52 0.01 1.70; C6 -3.75 0.64 2.15; H7 -3.65 1.49 2.83; H8 -4.57 -0.04 2.43; Ir(s) 0.21 -1.21 0.10; Ir(s) -1.16 1.25 0.09; Ir(s) -2.58 -1.22 0.09; Ir(s) -3.98 1.21 0.09"}, "run_times": ["a search for a fragment's poses with the learned potential PET-MAD (104 atoms): 454 s on 16 vCPUs (AMD EPYC).", "relaxations with a learned potential, and not DFT (104 atoms): 50 s on one shared H100.", "rev-vdW-DF2 relaxation of a slab, 4 runs (96 to 104 atoms): 58 to 338 s each on 16 vCPUs (AMD EPYC).", "rev-vdW-DF2 single point on a slab, with a search for lower electronic states, 3 runs (96 to 104 atoms): 30 to 457 s each on 16 vCPUs (AMD EPYC).", "r²SCAN+rVV10 single point on a slab, with a search for lower electronic states, 2 runs (96 to 104 atoms): 206 to 353 s each on 16 vCPUs (AMD EPYC).", "optB88-vdW single point on a slab, with a search for lower electronic states, 2 runs (96 to 104 atoms): 52 to 76 s each on 16 vCPUs (AMD EPYC).", "RPBE single point on a slab, with a search for lower electronic states, 2 runs (96 to 104 atoms): 39 to 195 s each on 16 vCPUs (AMD EPYC, Intel Xeon).", "rev-vdW-DF2 force constants of an adsorbate by finite differences in the DFT code, 2 runs (104 atoms): 483 to 598 s each on 16 vCPUs (AMD EPYC)."]}